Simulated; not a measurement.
{"formula": "Ca2Ni3Al9", "space_group": "C2/c", "property": "orbital make-up of the electronic states", "method": {"name": "r²SCAN, with Löwdin's projections of the states", "program": "our DFT code", "known_error": "In our tests on 61 crystals, our DFT code and VASP agreed within 0.05 eV on a centre and 1 point on a share nine times in ten, but another choice of orbitals often changes a share by 10 to 60% of itself, and typically moves a centre by 0.1 eV, or by 0.3 for an early metal's d and 0.7 for a metal's p."}, "notes": ["Our DFT code projects the states on free atoms' orbitals, made orthogonal by Löwdin's method, and our own script averages over energy, so counts and shares are approximate.", "A shell's centre is the mean energy of the middle 80% of its filled states, over all its element's atoms, and its marks are the means around their 10% and 90% points. Its count includes its share of the bonds, so a formally empty shell has one too.", "Energies are from the Fermi level, and states are counted down to −12 eV, or −17 for Al 3p. A shell may have gaps between its marks, so its centre is a mean and needn't be a level. Weight in a distant band can pull a mark far out, and the centre too.", "Densities of states are of both spins, and are converged to about 5%, except beside narrow peaks and in dips. Those at the Fermi level are averaged over about 0.1 eV, so beside a steep edge they take in its tail.", "The rest of the states lies in shells that aren't named, such as most elements' outer s, or in no orbital, as between the atoms. Most metals' empty p shells aren't projected on, so their neighbours' counts and shares take in part of that weight.", "The empty d shell of Ca is projected on for the shares, and not for the counts.", "The d shell of Ca is wide enough to take in part of the neighbours' states, so its weight at the Fermi level can be too high."], "values": {"filled_shells": {"Ni 3d": {"electrons_per_atom": 8.9, "centre_eV": -2.38, "lower_mark_eV": -3.5, "upper_mark_eV": -1.4}, "Al 3p": {"electrons_per_atom": 2.4, "centre_eV": -3.45, "lower_mark_eV": -7.6, "upper_mark_eV": -0.8}}, "states_at_the_fermi_level_per_eV_per_atom": 0.19, "mean_states_per_eV_per_atom_in_ranges_from_the_fermi_level": {"−1.5 to 0 eV": 0.44, "−0.3 to 0 eV": 0.25, "0 to 0.3 eV": 0.14, "0 to 1.5 eV": 0.24}, "shares_at_the_fermi_level_percent": {"Al 3p": 47, "Ca 3d": 21, "Ni 3d": 16, "the rest": 15}, "states_at_the_fermi_level_per_eV_per_atom_of_its_element": {"Ca 3d": 0.28, "Ni 3d": 0.14, "Al 3p": 0.14}}, "structure": {"cell": {"a": 12.883, "b": 7.39, "c": 10.252, "beta": 114.85}, "sites": [["Ca", "8f", 0.1691, 0.0836, 0.2494], ["Ni", "4c", 0.25, 0.25, 0], ["Ni", "8f", 0.0851, 0.2451, 0.5007], ["Al", "4e", 0, 0.3689, 0.25], ["Al", "8f", 0.06, 0.0811, 0.9285], ["Al", "8f", 0.0991, 0.4147, 0.0462], ["Al", "8f", 0.1047, 0.3152, 0.7473], ["Al", "8f", 0.2269, 0.4167, 0.4317]], "relaxed_in": "r²SCAN", "starting_structure": "a calculated one from the Alexandria database"}, "ground_state": {"method": "r²SCAN", "program": "our DFT code", "energy_above_hull_meV_per_atom": 3, "magnetic_order": "none"}, "notes_on_the_results": {"notes": ["Within 1.5 eV of the Fermi level the density of states, per eV and atom and averaged over about 0.1 eV, is highest (0.79) at the lower end of that range. Within 1.5 eV of the Fermi level it is lowest (0.066) at +0.50 eV."]}, "run_times": {"this_property": ["Our DFT code, r²SCAN single point with density of states, 2 runs (28 atoms, 6×6×6 k-mesh, 11×11×11 k-mesh for the density of states): 2.2 to 2.8 min each on 16 vCPUs (AMD EPYC).", "Of these, the runs added for the analysis of the shells (methods run: r²SCAN) used 44 vCPU-minutes.", "Of these, the runs added for the analysis of the Fermi level (methods run: r²SCAN) used 35 vCPU-minutes.", "A calculation may also rest on runs that weren't added for it."]}}